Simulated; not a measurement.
{"formula": "Lu", "space_group": "P6_3/mmc", "property": "relaxed structure and ground state", "method": {"name": "r²SCAN", "program": "VASP 6.6.1", "in_general": "The crystal is relaxed with density functional theory in VASP, a plane-wave PAW code, using r²SCAN, a meta-GGA functional, with spin. DFT starts from a learned potential's guess (PET-MAD or PET-OMat) where that lies near the starting structure, and from the starting structure too where the guess goes far. A few collinear magnetic orders are tried wherever a moment survives, and the relaxation keeps the starting symmetry unless such an order lowers it. All this is at 0 K, for perfectly ordered crystals, without zero-point energy, spin–orbit coupling, a Hubbard U or long-range dispersion forces. VASP gives the energies, forces and stresses, and our own optimiser moves the atoms and the cell, with the stress corrected for the finite cutoff."}, "structure": {"cell": {"a": 3.487, "c": 5.628}, "sites": [["Lu", "2c", "1/3", "2/3", 0.25]], "relaxed_in": "r²SCAN", "starting_structure": "a measured one from the Crystallography Open Database", "before_relaxation": {"space_group": "P6_3/mmc", "cell": {"a": 3.51, "c": 5.567}, "sites": [["Lu", "2c", "1/3", "2/3", 0.25]]}}, "values": {"volume_Å3_per_atom": 29.63, "density_g_per_cm3": 9.81, "formation_energy_eV_per_atom": 0.0, "cohesive_energy_eV_per_atom": 4.31, "band_gap_eV": 0.0, "magnetic_order": "ferromagnetic", "net_spin_moment_μB_per_formula_unit": 0.59, "largest_atomic_spin_moment_μB": 0.33}, "measured": ["Measured at an unlisted temperature: a = 3.510 Å and c = 5.567 Å (Harris and Raynor, Journal of the Less-Common Metals 17, 336, 1969; COD 1538083). The relaxed volume is 0.2% smaller."], "notes_on_the_results": {"notes": ["Relaxed Lu: space group P6_3/mmc, 2 atoms in the primitive cell, 29.63 Å³ per atom, 9.81 g/cm³", "Neighbours: Lu has 12 Lu (6 at 3.46 and 6 at 3.49 Å) [anticuboctahedron].", "Formation energy: 0.000 eV per atom, from hcp Lu (space group P6_3/mmc, ferromagnetic in r²SCAN, unlike the real metal; the moments lower it by about 25 meV per atom).", "Magnetism: ferromagnetic, with a net moment of 0.59 μB per formula unit (μ₀M = 0.232 T). The moments within atomic spheres, whose radii are about 0.4 of each atom's shortest bond and so grow with it, are Lu 0.33 μB.", "This is the lowest state found from seven collinear starts. On the structure relaxed from parallel spins, rougher runs with fewer k-points give the states these energies in meV per Lu, by the share of Lu–Lu pairs that are opposed: parallel, 0; half at 3.46 Å (0.2 μB on Lu), +11.0; no moments, +31. With each relaxed and with the full k-points, the best other state lies 12.6 meV per Lu higher.", "Band gap (r²SCAN): none, so it is a metal. The density of states at the Fermi level, averaged over about 0.1 eV, is 0.79 per eV per atom. Its spin polarisation is 9%, in favour of the minority spin."]}, "run_times": {"this_calculation": ["VASP, r²SCAN single point, 12 runs (light settings): from 43 s (2 atoms, 847 k-points) to 7.4 min (4 atoms, 484 k-points, spin-polarised) on 4 vCPUs, summing to 24 min.", "VASP, r²SCAN single point, 5 runs (4 atoms, spin-polarised, light settings): from 3.7 min (504 k-points) to 9.3 min (576 k-points) on 16 vCPUs, summing to 28 min.", "The learned potential PET-OMat, finite-difference Hessian to precondition DFT's relaxation, 8 runs: from 8 s to 16 s (both of those: 4 atoms) on 4 vCPUs, summing to 87 s.", "VASP, r²SCAN relaxation, 7 runs: from 4.2 min (2 atoms, 1,152 k-points, 4 steps) to 20 min (2 atoms, 1,152 k-points, spin-polarised, 4 steps) on 16 vCPUs, summing to 68 min.", "VASP, r²SCAN relaxation (4 atoms, 1,125 k-points, spin-polarised, 3 steps): 15 min on 32 vCPUs (Intel Xeon).", "VASP, r²SCAN single point with band energies (2 atoms, 2,250 k-points, bands at 174 k-points, spin-polarised): 2.8 min on 16 vCPUs (AMD EPYC).", "Together these used 36 vCPU-hours."]}}